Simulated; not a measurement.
{"formula": "Ba3RhN3", "space_group": "P6_3/m", "property": "a calculation that gave no result", "of": {"calculation": "the spins' linear response", "settings": {"transition": "Curie", "functional": "r2SCAN"}}, "method": {"name": "the spins' linear response, for the crystal as relaxed in r²SCAN", "program": "dft"}, "notes": ["The remaining notes are on the crystal's structure and ground state.", "r²SCAN can give a metal moments that are too large, or that the real one lacks, and can choose the wrong order."], "caution": "The crystal's structure or ground state is in some doubt; see the notes after the results.", "structure": {"cell": {"a": 8.077, "c": 5.601}, "sites": [["Ba", "6h", 0.3648, 0.0977, 0.25], ["Rh", "2c", "1/3", "2/3", 0.25], ["N", "6h", 0.1141, 0.6897, 0.25]], "relaxed_in": "r²SCAN", "starting_structure": "a calculated one from the Open Quantum Materials Database"}, "ground_state": {"method": "r²SCAN", "program": "dft", "energy_above_hull_meV_per_atom": 82, "magnetic_order": "ferrimagnetic", "kind_of_order_is_decided_in_this_method": false}, "notes_on_the_results": {"notes": ["The calculation in r²SCAN gave no ordering temperature. The response couldn't be completed, as happens where a moment dies on the finer mesh or the state is unstable, so there are no values.", "The remaining notes are on the crystal's structure and ground state.", "The magnetic order is undecided, since the lowest states are too close to rank with confidence."]}, "run_times": {"this_calculation": ["r²SCAN single point with exchange couplings, stopped by an error (14 atoms, 324 k-points, spin-polarised): 15 min on 16 vCPUs (Intel Xeon)."]}}